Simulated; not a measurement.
{"formula": "K2Ag2PuSe4", "space_group": "C2/m", "property": "magnetic ground state among collinear orders", "method": {"name": "r²SCAN+rVV10", "program": "dft", "known_error": "On compounds of Ce, Yb and the actinides in our tests, it told rightly whether a magnet has a net moment or is an antiferromagnet in 29 of 41, and gave moments to 30 of 43 that have no magnetic order."}, "notes": ["The moments are spins alone, and a site's is that within a sphere whose radius is about 0.4 of its atom's shortest bond.", "A label such as Se1 counts that element's sites, in the structure's order.", "The values with spin–orbit coupling rest on a further run, with no atom moved and the spins started along c. All the others leave it out. A small change in an actinide's spin doesn't show that the coupling matters little.", "A partly filled 5f shell has several states in r²SCAN, and a calculation can end in one that is up to 0.1 eV per atom above the lowest, with another gap and another ranking of the magnetic orders.", "The moments on plutonium are the spins alone, without the orbital moment, which opposes the spin and is usually as large or larger. The real moments on plutonium, and their order, may be quite different, or they may vanish. With five 5f electrons plutonium's real moment is about 1 μB at most, and with six it is zero, so a larger spin here doesn't mean a larger real moment.", "r²SCAN puts the filled 5f levels of plutonium too high and the empty ones too low, so the real gap may be much wider than r²SCAN's."], "caution": "Some of these results are doubtful; see the notes after them.", "structure": {"cell": {"a": 15.29, "b": 4.216, "c": 7.842, "beta": 110.57}, "sites": [["K", "4i", 0.1342, 0, 0.5719], ["Ag", "4i", 0.3179, 0, 0.0168], ["Pu", "2a", 0, 0, 0], ["Se", "4i", 0.1952, 0, 0.2038], ["Se", "4i", 0.4908, 0, 0.2428]], "relaxed_in": "r²SCAN+rVV10", "starting_structure": "a calculated one from the Alexandria database"}, "values": {"magnetic_order": "antiferromagnetic", "kind_of_order_is_decided_in_this_method": true, "net_moment_μB_per_formula_unit": 0.0, "site_moments_μB": {"Ag": [0.03, -0.03], "Pu": [4.33, -4.33], "Se1": [0.1, -0.1], "Se2": [0.09, -0.09]}, "with_spin_orbit": {"sizes_of_spin_moments_μB": {"Pu": 4.1}}, "without_it_on_the_same_k_points": {"sizes_of_spin_moments_μB": {"Pu": 4.33}}, "list_of_orders": [{"order": "the ground state's order (spins opposed in none of the Pu–Pu pairs at 4.22 Å, all at 7.84 Å and none at 7.93 Å)", "energy_meV_per_magnetic_atom": -3.1}, {"order": "spins opposed in none of the Pu–Pu pairs at 4.22 Å, all at 7.84 Å and all at 7.93 Å", "energy_meV_per_magnetic_atom": -0.9}, {"order": "spins opposed in all of the Pu–Pu pairs at 4.22 Å, all at 7.84 Å and half at 7.93 Å", "energy_meV_per_magnetic_atom": -0.8}, {"order": "parallel spins", "energy_meV_per_magnetic_atom": 0}]}, "ground_state": {"method": "r²SCAN+rVV10", "program": "dft", "energy_above_hull_meV_per_atom": 0}, "notes_on_the_results": {"notes": ["By their coarse meshes of k-points, the list's energies can be several meV off.", "Spins are parallel out to 4.22 Å, and opposed in all of the Pu–Pu pairs at 7.84 Å and in none at 7.93 Å. The spins form alternating (001) layers, 7.3 Å apart.", "This is the lowest state found from six collinear starts. The list's distances and energies, per Pu, are from rougher runs with fewer k-points, on the structure relaxed from parallel spins. With the full k-points, and relaxed only where that promised a gain, this state lies 3.0 meV per Pu below parallel spins. Relaxing this order promised next to no gain, so its structure is the one to which the parallel start relaxed. The list leaves out further states, from +0.8 up.", "The ground state's band edges weren't searched for again with spin–orbit coupling, so its gap with that may be too wide."]}}